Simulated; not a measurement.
{"formula": "SrBi6O4(PO4)4", "space_group": "P-1", "property": "Seebeck coefficient against doping and temperature", "of": {"carriers": "electrons"}, "method": {"name": "Boltzmann equation at a constant relaxation time, on HSE06's bands with spin–orbit coupling, as our own script fitted them to its levels and r²SCAN's", "program": "The DFT code and BoltzTraP2 26.3.1", "known_error": "In our only tests with gaps over 1 eV in r²SCAN, on three oxides and TiCoSb, whose gaps reach 2.2 eV, it fell short of all 14 measured coefficients, typically by a third. Our checks add no k-points between the lines that a note describes, so a value can occasionally be off by several times what they show, above all where many bands cross near an edge, as in a supercell."}, "notes": ["Each mass is that of one parabolic band with as many electrons and the same conductivity or Seebeck coefficient.", "While one sign of carrier conducts, the coefficient depends on how the relaxation time changes with energy, and not on its length. The second set of values has scattering in proportion to the density of states, which in doped crystals missed measurements by more, nearly always falling short, and sometimes had the wrong sign.", "The highest power factor is sought among the dopings of 10¹⁷ to 10²¹ per cm³ that give the coefficient the carriers' own sign, and leave the Fermi level within 0.5 eV of the gap.", "Doping only moves the Fermi level in the static crystal's bands, which is crude at 10²¹ per cm³. Phonon drag and polarons are left out, and whether the crystal can be so doped or so heated isn't calculated.", "The remaining notes are on the crystal's structure and ground state.", "With spin–orbit coupling a gap in r²SCAN is usually too narrow, so it needn't be nearer the real one than the gap without."], "caution": "Some of these results are doubtful; see the notes after them.", "values": {"net_doping_per_cm3": [1e+18, 1e+19, 1e+20, 1e+21], "seebeck_coefficient_microvolt_per_K": {"300 K": [-677, -478, -281, -89], "600 K": [-726, -528, -329, -127], "900 K": [-748, -550, -351, -148]}, "seebeck_coefficient_with_scattering_by_density_of_states_microvolt_per_K": {"300 K": [-645, -446, -251, -75], "600 K": [-718, -519, -322, -132], "900 K": [-751, -552, -354, -157]}, "seebeck_coefficient_by_axis_microvolt_per_K": {"best conducting": {"300 K": [-678, -479, -282, -88], "600 K": [-722, -523, -324, -120], "900 K": [-740, -541, -342, -136]}, "second": {"300 K": [-676, -477, -280, -95], "600 K": [-738, -540, -342, -147], "900 K": [-770, -571, -373, -176]}, "third": {"300 K": [-662, -464, -268, -104], "600 K": [-763, -565, -368, -189], "900 K": [-810, -611, -414, -216]}}, "conductivity_over_relaxation_time_1e18_per_ohm_m_s": {"300 K": [0.01, 0.1, 1.0, 8.4], "600 K": [0.0076, 0.076, 0.75, 6.3], "900 K": [0.006, 0.059, 0.59, 5.1]}, "conductivity_over_relaxation_time_by_axis_1e18_per_ohm_m_s": {"best conducting": {"300 K": [0.025, 0.25, 2.5, 21], "600 K": [0.018, 0.18, 1.8, 15], "900 K": [0.014, 0.14, 1.4, 12]}, "second": {"300 K": [0.0046, 0.046, 0.45, 3.7], "600 K": [0.0035, 0.035, 0.34, 3.0], "900 K": [0.003, 0.03, 0.29, 2.7]}, "third": {"300 K": [0.0012, 0.012, 0.11, 0.81], "600 K": [0.00091, 0.0091, 0.09, 0.84], "900 K": [0.00091, 0.0091, 0.091, 0.9]}}, "fermi_level_above_the_conduction_band_bottom_eV": {"300 K": [-0.15, -0.09, -0.03, 0.06], "600 K": [-0.35, -0.23, -0.11, 0.04], "900 K": [-0.56, -0.38, -0.2, 0.0]}, "conductivity_mass_in_electron_masses": {"300 K": [2.7, 2.7, 2.8, 3.4], "600 K": [3.7, 3.7, 3.8, 4.4], "900 K": [4.7, 4.7, 4.8, 5.5]}, "seebeck_mass_in_electron_masses": {"300 K": [4.1, 4.1, 4.1, 3.2], "600 K": [3.0, 3.0, 3.0, 2.4], "900 K": [2.4, 2.4, 2.4, 2.0]}, "highest_power_factor_over_relaxation_time_1e10_W_per_m_K2_s": {"300 K": 10, "600 K": 12, "900 K": 12}, "doping_at_that_power_factor_per_cm3": {"300 K": 3e+20, "600 K": 5e+20, "900 K": 6e+20}, "seebeck_coefficient_at_that_power_factor_microvolt_per_K": {"300 K": -178, "600 K": -192, "900 K": -196}, "gap_of_these_bands_eV": 4.38}, "structure": {"cell": {"a": 6.979, "b": 7.625, "c": 9.215, "alpha": 107.25, "beta": 93.22, "gamma": 112.18}, "sites": [["Sr", "1a", 0, 0, 0], ["Bi", "2i", 0.1941, 0.6954, 0.6731], ["Bi", "2i", 0.3322, 0.1262, 0.5102], ["Bi", "2i", 0.4352, 0.7892, 0.0837], ["P", "2i", 0.0475, 0.2684, 0.7581], ["P", "2i", 0.3456, 0.3982, 0.2576], ["O", "2i", 0.0477, 0.7891, 0.4142], ["O", "2i", 0.1228, 0.8269, 0.1556], ["O", "2i", 0.1288, 0.261, 0.2782], ["O", "2i", 0.1493, 0.5005, 0.8333], ["O", "2i", 0.2123, 0.1779, 0.76], ["O", "2i", 0.3226, 0.9057, 0.9011], ["O", "2i", 0.353, 0.3261, 0.0844], ["O", "2i", 0.3737, 0.6196, 0.314], ["O", "2i", 0.4449, 0.9702, 0.6343], ["O", "2i", 0.4805, 0.6218, 0.6457]], "relaxed_in": "r²SCAN", "starting_structure": "a measured one from the Crystallography Open Database"}, "ground_state": {"method": "r²SCAN", "program": "dft", "energy_above_hull_meV_per_atom": 0, "magnetic_order": "none"}, "notes_on_the_results": {"notes": ["The bands are r²SCAN's, corrected by a fit to HSE06's own levels at 37 k-points. Near the edges the fit misses a point that is left out of it by about 7 meV, on average.", "The bands have a gap of 4.38 eV.", "Within 0.3 eV of their bottom, the conduction bands have minima at the zone-boundary point k = (0.5, −0.5, 0) (one valley) and at the zone-boundary point k = (0.5, 0, 0) (one valley, 0.14 eV higher). Here k is in the reciprocal axes of the conventional cell. Valleys with a barrier of under 15 meV between them count as one. Where two bands cross, the interpolation can make the crossing look like a valley.", "The sums count the calculated bands' states within 1.2 eV of the band edges, with BoltzTraP2's limit on the Fermi function's argument (fd._FD_XMAX) set to 60. For the second set, our script finds the mean squared velocity at each energy in bins of 0.005 meV, on up to eight randomly shifted k-meshes.", "BoltzTraP2 interpolated the bands from 1,563 k-points that symmetry leaves distinct, and misses further points near the edges by about 1 meV. The crystal's lattice planes lie up to 8.6 Å apart, so each k-point near a band edge was put on a line of 16 across the zone, at right angles to those planes. As a check, the sums were repeated with lines of half as many, and with a Fourier series that is smoother from one line to the next, each time with other random shifts. That changes the given tables of Seebeck coefficients and conductivities by 1% or less, with a coefficient's size taken as at least 86 μV/K and at most 500.", "The values without an axis are for grains of all orientations side by side. In so low a symmetry the axes are the conductivity's principal ones, which are found anew at each doping and temperature. It can conduct under 5% as well along the third as it does at best, so the coefficient there is of little use.", "The remaining notes are on the crystal's structure and ground state.", "Without spin–orbit coupling, a wide gap in r²SCAN of an oxide of Bi is typically within about 10% of the measured edge of absorption."]}, "run_times": {"this_property": ["r²SCAN+SOC single point with band energies, 8 runs (31 atoms, 24 k-points): from 32 s (bands at 7 k-points) to 73 s (bands at 54 k-points) on 16 vCPUs (AMD EPYC), summing to 8.1 min.", "Gaussian-process model of a hybrid's correction to the bands, 3 runs: 2 to 4 s each on 4 vCPUs (Intel Xeon), summing to 8 s.", "HSE06+SOC single point with band energies, 5 runs (31 atoms, 12 k-points, bands at 6 k-points, light settings): 68 s to 2.0 min each on 32 vCPUs, summing to 8.3 min.", "r²SCAN+SOC single point with band energies, 20 runs (31 atoms, 24 k-points): from 1.8 min to 12 min (both of those: bands at 63 k-points) on 16 vCPUs (Intel Xeon), summing to 85 min.", "BoltzTraP2, band interpolation and Boltzmann transport, 3 runs (31 atoms, 19 bands): from 26 s (783 irreducible k-points) to 55 s (1,563 irreducible k-points) on 4 vCPUs (Intel Xeon), summing to 1.9 min.", "BoltzTraP2, band interpolation and search for valleys (31 atoms, 19 bands, 307 irreducible k-points): 4 s on 4 vCPUs (Intel Xeon).", "Together these used 29 vCPU-hours."]}}